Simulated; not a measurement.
{"formula": "Sb2O5", "space_group": "C2/c", "property": "phonon spectrum", "method": {"name": "harmonic phonons by finite displacements in r²SCAN", "program": "The DFT code for the forces and phonopy 4.13 for the interpolation, with our own scripts for the force constants and sums", "known_error": "In our tests of r²SCAN on insulators without moments, the highest optical frequency at Γ, without any longitudinal shift, was typically 1.3% from the measured one (91 crystals) and the entropy at 298 K 1.2% (62), with nine in ten within about 6 and 4%, but one soft polar mode was 30% too low."}, "notes": ["The force constants are from frozen waves at 14 distinct wavevectors, on a superlattice that is at least 14 Å across.", "The LO–TO splitting is from Born charges and ε∞ found by perturbation theory with r²SCAN.", "The optical frequencies at Γ are without the shift of the longitudinal modes.", "The sums over the modes are given whether or not the crystal survives to each temperature, and leave out anharmonicity and thermal expansion.", "An instability between the calculated wavevectors could be missed, as could a weak one to a uniform strain.", "The Debye temperature is that of a Debye spectrum with the same mean frequency, and can lie far from the usual one, which rests on the sound waves.", "The dispersion's lines are in the reciprocal axes of the conventional cell, and run from Γ up to the wave that doubles the primitive cell. A point with * is interpolated, which is least sure for the lowest branches, and can make a real mode imaginary. At ζ = 0 the longitudinal modes have their shift for that direction.", "Wavevectors q are in the reciprocal axes of the conventional cell.", "The values leave out spin–orbit coupling.", "The remaining notes are on the crystal's structure and ground state.", "The gap in r²SCAN is typically 20 to 30% too narrow, by our tests."], "values": {"has_imaginary_modes": false, "highest_frequency_cm-1": 907, "optical_frequencies_at_gamma_cm-1": [118, 119, 141, 181, 194, 199, 221, 222, 228, 233, 239, 271, 281, 287, 316, 326, 326, 338, 407, 420, 432, 446, 450, 470, 486, 487, 490, 495, 517, 540, 583, 584, 657, 734, 774, 787, 801, 859, 862], "highest_longitudinal_frequency_at_gamma_cm-1": 907, "frequencies_at_zone_boundary_cm-1": {"q = (1, 0, 0)": [59, 66, 99, 104, 136, 164, 168, 171, 198, 212, 218, 228, 231, 241, 270, 288, 309, 310, 312, 324, 375, 400, 411, 430, 443, 444, 477, 490, 491, 501, 502, 530, 574, 581, 644, 663, 732, 783, 784, 851, 859, 863], "q = (0, 0, 1/2)": [93, 93, 128, 128, 180, 180, 191, 191, 198, 198, 211, 211, 234, 234, 284, 284, 295, 295, 324, 324, 389, 389, 421, 421, 458, 458, 477, 477, 481, 481, 527, 527, 570, 570, 628, 628, 747, 747, 840, 840, 870, 870], "q = (1/2, 1/2, 1/2)": [94, 106, 111, 115, 120, 152, 174, 193, 202, 214, 226, 241, 255, 261, 268, 270, 293, 299, 334, 339, 370, 386, 408, 427, 434, 440, 441, 474, 490, 509, 530, 550, 563, 580, 642, 651, 739, 741, 841, 846, 852, 855], "q = (1/2, 1/2, 0)": [104, 109, 145, 150, 159, 167, 176, 176, 198, 201, 207, 214, 242, 243, 268, 287, 303, 319, 329, 331, 383, 385, 412, 415, 434, 436, 450, 474, 507, 507, 520, 528, 540, 561, 648, 673, 740, 773, 782, 782, 882, 893], "q = (1, 0, 1/2)": [114, 114, 153, 153, 166, 166, 181, 181, 197, 197, 206, 206, 243, 243, 256, 256, 308, 308, 343, 343, 379, 379, 424, 424, 445, 445, 463, 463, 501, 501, 517, 517, 571, 571, 632, 632, 748, 748, 846, 846, 865, 865]}, "dispersion_cm-1": {"(ζ, 0, 0)": {"ζ = 0": [0, 0, 0, 118, 119, 141, 181, 199, 211, 221, 227, 228, 233, 271, 273, 281, 287, 316, 326, 327, 338, 418, 420, 432, 446, 451, 470, 487, 491, 495, 496, 540, 583, 584, 633, 657, 734, 780, 787, 848, 859, 862], "ζ = 1/2": [38, 42, 85, 114, 117, 138, 183, 186, 207, 212, 218, 224, 251, 254, 268, 287, 295, 315, 316, 325, 356, 412, 415, 430, 444, 447, 474, 489, 491, 498, 499, 536, 578, 582, 639, 660, 733, 781, 786, 849, 859, 863], "ζ = 1": [59, 66, 99, 104, 136, 164, 168, 171, 198, 212, 218, 228, 231, 241, 270, 288, 309, 310, 312, 324, 375, 400, 411, 430, 443, 444, 477, 490, 491, 501, 502, 530, 574, 581, 644, 663, 732, 783, 784, 851, 859, 863]}, "(0, ζ, 0)": {"ζ = 0": [0, 0, 0, 118, 119, 141, 181, 194, 206, 221, 222, 228, 239, 241, 281, 287, 288, 316, 326, 327, 379, 407, 420, 432, 451, 469, 480, 486, 487, 495, 517, 529, 540, 584, 637, 657, 734, 774, 787, 801, 859, 907], "ζ = 1/2": [95, 117, 143, 151, 156, 164, 176, 189, 192, 197, 210, 221, 235, 238, 271, 288, 301, 321, 328, 332, 381, 388, 412, 416, 431, 438, 450, 474, 502, 510, 520, 531, 539, 562, 647, 673, 739, 773, 782, 782, 882, 893], "ζ = 1": [59, 66, 99, 104, 136, 164, 168, 171, 198, 212, 218, 228, 231, 241, 270, 288, 309, 310, 312, 324, 375, 400, 411, 430, 443, 444, 477, 490, 491, 501, 502, 530, 574, 581, 644, 663, 732, 783, 784, 851, 859, 863]}, "(0, 0, ζ)": {"ζ = 0": [0, 0, 0, 118, 119, 141, 181, 194, 199, 221, 228, 233, 237, 259, 271, 281, 287, 326, 327, 338, 338, 420, 432, 446, 446, 451, 470, 487, 490, 491, 495, 540, 547, 583, 584, 657, 734, 787, 791, 859, 862, 875], "ζ = 1/4*": [49, 72, 95, 130, 143, 147, 179, 193, 194, 222, 223, 232, 232, 262, 262, 282, 286, 317, 319, 336, 361, 412, 425, 432, 452, 458, 472, 480, 484, 488, 507, 541, 557, 580, 596, 650, 738, 764, 818, 853, 866, 874], "ζ = 1/2": [93, 93, 128, 128, 180, 180, 191, 191, 198, 198, 211, 211, 234, 234, 284, 284, 295, 295, 324, 324, 389, 389, 421, 421, 458, 458, 477, 477, 481, 481, 527, 527, 570, 570, 628, 628, 747, 747, 840, 840, 870, 870]}}, "density_of_states": {"bin_width_cm-1": 50, "percent_of_modes": [0, 3, 8, 10, 10, 8, 8, 4, 10, 8, 7, 4, 3, 2, 3, 3, 3, 5, 0]}, "mean_frequency_cm-1": 405, "mean_frequency_by_element_cm-1": {"Sb": 233, "O": 474}, "debye_temperature_of_the_mean_frequency_K": 778, "widest_gap_cm-1": 51, "branch_groups": [{"branches": 36, "range_cm-1": [0, 681], "kinetic_energy_percent": {"O": 68, "Sb": 32}}, {"branches": 6, "range_cm-1": [732, 907], "kinetic_energy_percent": {"O": 95}}], "zero_point_energy_meV_per_atom": 75.4, "vibrational_free_energy_meV_per_atom": {"50 K": 75, "100 K": 74, "200 K": 67, "298 K": 53, "600 K": -24, "1000 K": -180}, "vibrational_entropy_J_per_K_mol_atoms": {"50 K": 0.7, "100 K": 3.5, "200 K": 10.4, "298 K": 16.8, "600 K": 31.2, "1000 K": 43.2}, "isochoric_heat_capacity_J_per_K_mol_atoms": {"50 K": 2.0, "100 K": 6.5, "200 K": 13.8, "298 K": 18.0, "600 K": 22.7, "1000 K": 24.1}, "isochoric_specific_heat_at_298_K_J_per_g_K": 0.389, "mean_on_site_force_constant_N_per_m": {"Sb": 552, "O": 254}, "rms_displacement_along_one_axis_at_298_K_Å": {"Sb": 0.055, "O": 0.075}, "rms_displacement_along_one_axis_at_0_K_Å": {"Sb": 0.029, "O": 0.054}, "rms_displacement_by_axis_at_298_K_Å": {"Sb": {"a": 0.055, "b": 0.056, "c": 0.053}, "O": {"a": 0.077, "b": 0.074, "c": 0.074}}}, "measured": ["Measured: heat capacity 117.7 J/(mol K).", "Measured: heat capacity 118 J/(mol K), or 16.9 J/(K·mol of atoms) (298 K).", "Measured: heat capacity 117.61 J/(mol K) (298 K).", "Measured: standard entropy 125.1 J/(mol K).", "Measured: standard entropy 29.9 cal/(mol K) (298 K)."], "structure": {"cell": {"a": 12.697, "b": 4.807, "c": 5.447, "beta": 103.74}, "sites": [["Sb", "8f", 0.1381, 0.241, 0.2805], ["O", "4e", 0, 0.4191, 0.25], ["O", "8f", 0.1029, 0.0848, 0.951], ["O", "8f", 0.2026, 0.4209, 0.6234]], "relaxed_in": "r²SCAN", "starting_structure": "a measured one from the Crystallography Open Database"}, "ground_state": {"method": "r²SCAN", "program": "dft", "energy_above_hull_meV_per_atom": 0, "magnetic_order": "none"}, "notes_on_the_results": {"notes": ["The zone's boundary is listed only where a wave doubles the cell. The softest mode there has 81% of its kinetic energy on Sb and 19% on O, and moves the atoms mostly along c."]}, "run_times": {"this_property": ["r²SCAN single point (14 atoms, 256 k-points): 20 s on 4 vCPUs (AMD EPYC).", "r²SCAN single point, 227 runs: from 8 s (14 atoms, 256 k-points) to 93 s (56 atoms, 64 k-points) on 16 vCPUs, summing to 2.6 h.", "r²SCAN DFPT permittivity and Born charges with their ground state (14 atoms, 162 k-points, further k-points of its own for the field's response): 66 s on 16 vCPUs (AMD EPYC).", "phonopy, phonon spectrum and thermal properties from given force constants (14 atoms): 9 s on 4 vCPUs (AMD EPYC).", "phonopy, phonon density of states from given force constants (14 atoms): 5 s on 4 vCPUs (AMD EPYC).", "phonopy, phonon dispersion from given force constants (14 atoms): 2 s on 4 vCPUs (AMD EPYC).", "Together these used 41 vCPU-hours."]}}